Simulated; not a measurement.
{"formula": "InTe", "space_group": "R3m", "property": "self-trapping of a carrier as a small polaron", "of": {"carrier": "hole"}, "method": {"name": "r²SCAN+rVV10 supercell at one k-point, searched from several distortions in PBEsol, with the carrier's self-interaction avoided by taking its energy from an orbital of the distorted, neutral cell and its forces from a run with a twentieth of it", "program": "VASP 6.6.1, with our DFT code for the permittivities", "known_error": "In 34 cases in oxides and halides, of which only three were free holes, it agreed with measurement on whether a carrier traps itself."}, "notes": ["The values leave out spin–orbit coupling.", "The remaining notes are on the crystal's structure and ground state.", "Without spin–orbit coupling, a narrow gap in r²SCAN+rVV10 of a compound of Sb, Te, Hg or Tl can be too wide as well as too narrow."], "values": {"trapping_energy_eV": 0.0}, "structure": {"cell": {"a": 4.312, "c": 26.659}, "sites": [["In", "3a", 0, 0, 0], ["In", "3a", 0, 0, 0.1042], ["Te", "3a", 0, 0, 0.2816], ["Te", "3a", 0, 0, 0.4894]], "relaxed_in": "r²SCAN+rVV10", "starting_structure": "a calculated one from the Open Quantum Materials Database"}, "ground_state": {"method": "r²SCAN+rVV10", "program": "our DFT code", "energy_above_hull_meV_per_atom": 0, "magnetic_order": "none"}, "notes_on_the_results": {"notes": ["The supercell has 48 atoms, and its images lie 12.6 Å apart. In that cell, at one mean-value k-point, away from Γ, VASP relaxed six starting distortions with PBEsol, in which none bound the hole, and then the likeliest of them with r²SCAN+rVV10. In r²SCAN+rVV10, at that k-point, the undistorted cell's highest filled orbital is 68% on Te and 32% on In, counting only what lies within spheres about the atoms.", "No self-trapped hole was found. From the likeliest starting structure it spread too far to count as localised in both functionals, even when the forces that it exerts on the atoms were artificially increased. So the trapping energy is given as 0. A large polaron, wider than the cell, isn't ruled out.", "A starting distortion around a single atom was calculated for Te and In. A lower state may have been missed, since the starting structures covered one of the two sites of In."]}, "run_times": {"this_property": ["Our DFT code, r²SCAN single point, 2 runs (4 atoms): 6 s (81 k-points) and 9 s (338 k-points) on 4 vCPUs (AMD EPYC).", "Our DFT code, r²SCAN single point with band energies, 2 runs (4 atoms, 196 k-points): 8 s (bands at 9 k-points) and 13 s (bands at 88 k-points) on 4 vCPUs (AMD EPYC).", "Our DFT code, r²SCAN DFPT Γ-point phonons, permittivity and Born charges with their ground state (4 atoms, 338 k-points, further k-points of its own for the field's response): 52 s on 16 vCPUs (AMD EPYC)."]}}